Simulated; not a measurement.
{"formula": "ScMn3Ge2", "space_group": "P6_3/mmc", "property": "optical response and colour of a metal", "method": {"name": "r²SCAN", "program": "dft", "known_error": "In our tests on 21 metals, its reflectance near 633 nm missed the measured one by 4 percentage points in the median, but by 19 to 28 in copper, TiN and AuAl₂, and in an earlier test by 38 in VN."}, "notes": ["The spectrum is that of independent particles, without local fields or spin–orbit coupling. The free electrons' damping isn't calculated, but taken as 0.1 eV. The transitions between bands are smeared by 0.1 eV, and their lifetimes, which would smooth peaks and dips, are left out.", "A reflectance is a flat surface's at normal incidence, and the colour is that of its mirror reflection in daylight. They and ε are means over polarisations. The film is free-standing and has that mean ε, and the sunlight is AM1.5G. The sphere is far smaller than the wavelength, and a value for a range is a mean over photon energy. The dip is the lowest clear local minimum from 390 to 750 nm, and its place is only rough.", "These are the figures of the magnetic order that is given, and can change much with that order. The plasma energy and colour can be far off if the moments are false.", "The lowest plasmon is taken as the first energy at which ε₁ rises through zero with an ε₂ under 2, or under 5 if that zero is sharp. The strongest peak of energy loss can lie far higher. Over 8 eV ε₁ often grazes zero, so the plasmon can be many eV wide, and another zero could have counted. Its energy hasn't been tested against measurement.", "The remaining notes are on the crystal's structure and ground state.", "r²SCAN can give a metal moments that are too large, or that the real one lacks, and can choose the wrong order.", "r²SCAN's large moments on Mn made several metals' volumes over 5% too large in our tests."], "structure": {"cell": {"a": 4.186, "c": 12.952}, "sites": [["Sc", "2b", 0, 0, 0.25], ["Mn", "2a", 0, 0, 0], ["Mn", "4f", "1/3", "2/3", 0.0818], ["Ge", "4f", "1/3", "2/3", 0.6271]], "relaxed_in": "r²SCAN", "starting_structure": "a guess, made by putting other elements into a known structure and scaling its cell"}, "values": {"unscreened_plasma_energy_of_free_electrons_eV": 3.02, "least_unscreened_plasma_energy_over_polarisations_eV": 2.86, "polarisation_of_plasmon_and_onset": "along c", "lowest_plasmon_eV": 16.0, "interband_onset_eV": null, "reflectance_percent": {"450 nm": 43, "550 nm": 47, "633 nm": 48, "650 nm": 49}, "permittivity_at_633_nm": {"ε1": 3.7, "ε2": 17}, "dip_in_reflectance": {"wavelength_nm": 410, "reflectance_percent": 39}, "interband_ε2": {"0.5 eV": 51, "0.75 eV": 28, "1 eV": 21, "1.25 eV": 19, "1.5 eV": 19, "2 eV": 17, "3 eV": 11, "5 eV": 11}, "colour_CIELAB": {"L*": 74, "a*": -1, "b*": 5, "C*": 5}, "sunlight_absorbed_by_an_opaque_piece_percent": 50, "daylight_through_a_10_nm_film_percent": 28, "width_of_hyperbolic_range_eV": 0.0, "absorption_of_a_small_sphere_in_water_um2_per_um3": {"400 to 700 nm": 15, "700 to 1350 nm": 5.8}, "mean_interband_ε2_from_800_to_2500_nm": 25}, "ground_state": {"method": "r²SCAN", "program": "dft", "energy_above_hull_meV_per_atom": 66, "magnetic_order": "ferrimagnetic"}, "notes_on_the_results": {"notes": ["The free electrons' plasma energy is 3.02 eV (2.9 across c and 3.3 along c). The plasmon is given for light polarised along c, where the crystal conducts best. That polarisation's ε₁ first rises through zero at 0.93 eV, but with an ε₂ of 26 that is too damped to count as a plasmon. The lowest zero that is sharp, or has little loss, is the plasmon at 16.00 eV.", "For light polarised along c, the ε₂ of the transitions between bands is already over 1 at 0.3 eV, the lowest energy that is looked at, so no onset is given. A clear window, in which it stays under 1 just above the plasmon, is looked for only where the plasmon lies under 5 eV.", "The absorption of a small sphere of it in water has no strong, clear peak between 0.5 and 5 eV, but rises to 47 μm² per μm³ by 5 eV. The sphere's plasmon needs ε₁ near −3.5 and a small ε₂.", "From 4.42 eV to 4.50 eV, ε₁ is negative for one polarisation and positive for another. But to count as hyperbolic it has to be larger in size than ε₂ in both, and no such range is 0.05 eV wide. Within that stretch it comes nearest at 4.46 eV, where ε is −0.66 + 13i across c and 0.49 + 11i along c."]}, "run_times": {"this_property": ["r²SCAN single point with independent-particle optics (12 atoms, 576 k-points, 187 bands, k·p interpolation between the k-points, spin-polarised): 91 s on 16 vCPUs (AMD EPYC)."]}}